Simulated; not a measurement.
{"formula": "Ca4SbTe2I", "space_group": "I4/mmm", "property": "refractive index and optical absorption", "method": {"name": "r²SCAN+rVV10 by independent particles, moved to HSE06's gap, without excitons, local fields, phonons or spin–orbit coupling", "program": "dft", "known_error": "In our tests on 54 crystals with direct gaps over 1.2 eV, it missed the refractive index measured below the gap by 3% on average, while Abbe numbers were about a quarter too high, and absorption near the edge was often only half the measured."}, "notes": ["If p, d or f levels of Sb, Te and I form a band edge, spin–orbit coupling mixes them, which can brighten a weak or forbidden transition, though not one that parity forbids, and can shrink the spread between polarisations.", "The onsets share the error of HSE06's gap. In our tests on 150 semiconductors to which it gave 1 to 4 eV, HSE06 missed the measured gap by 0.3 eV on average, and was up to about 1 eV too narrow in ionic ones.", "The remaining notes are on the crystal's structure and ground state.", "The gap in r²SCAN+rVV10 is typically 20 to 30% too narrow, by our tests.", "With spin–orbit coupling a gap in r²SCAN+rVV10 is usually too narrow, so it needn't be nearer the real one than the gap without."], "caution": "Some of these results are doubtful; see the notes after them.", "values": {"refractive_index_at_long_wavelengths": 2.53, "electronic_permittivity": 6.41, "refractive_index_at_589_nm": 2.91, "refractive_index_at_589_nm_by_polarisation": {"across c": 2.89, "along c": 2.96}, "birefringence_at_long_wavelengths": 0.011, "birefringence_at_589_nm": 0.069, "abbe_number": null, "onset_of_direct_absorption_at_1_per_μm_eV": 1.98, "onset_above_band_gap_eV": 0.2, "onset_of_direct_absorption_at_10_per_μm_eV": 2.66, "direct_absorption_at_589_nm_per_μm": 2.3, "efficiency_of_an_ideal_solar_cell_0.5_μm_thick_by_direct_absorption_percent": 20.1}, "structure": {"cell": {"a": 6.35, "c": 12.904}, "sites": [["Ca", "4c", 0, 0.5, 0], ["Ca", "4e", 0, 0, 0.234], ["Sb", "2a", 0, 0, 0], ["Te", "4d", 0, 0.5, 0.25], ["I", "2b", 0, 0, 0.5]], "relaxed_in": "r²SCAN+rVV10", "starting_structure": "a calculated one from the Alexandria database"}, "ground_state": {"method": "r²SCAN+rVV10", "program": "dft", "energy_above_hull_meV_per_atom": 14, "magnetic_order": "none"}, "notes_on_the_results": {"notes": ["Every transition is moved up by 0.39 eV, which makes the least direct gap 1.77 eV, as in HSE06. That is also its band gap.", "The transition across r²SCAN+rVV10's least direct gap, at Γ, is forbidden or nearly so: its Kane energy 2|p|²/m is under 0.01 eV. The first transition at that point whose mean Kane energy is 1 eV or more lies 1.21 eV higher.", "Some polarisation reaches 1 per μm at 1.95 eV, and at 2.10 eV all of them do, a spread of 0.15 eV. By axis, it is first reached at 2.10 eV across c and 1.95 eV along c.", "Up to 9 eV, the mean ε₂, smoothed by 0.1 eV, has peaks of 8.0 at 5.7 eV and 5.2 at 8.1 eV.", "Light of 589 nm lies above the direct gap, so the index there is the real part of a complex one, which we haven't tested and which can change fast with the wavelength. The mean index rises by 0.2162 from 656 to 486 nm, for an Abbe number of 8.8, which doesn't count, since the crystal absorbs at or near those wavelengths.", "Sunlight (AM1.5G) offers 20.3 mA/cm² above the band gap of 1.77 eV, of which a film 500 nm thick on a mirror, with no reflection at its front, absorbs 14.9. With only the radiative loss of a perfect absorber with that gap, a film's efficiency would be 20.1%.", "Spin–orbit coupling, which is left out, narrows the least direct gap by 0.18 eV, and may move the onsets by as much. The absorption at 589 nm could then be much stronger."]}, "run_times": {"this_property": ["HSE06 single point with band energies (8 atoms, 75 k-points, bands at 2 k-points): 23 s on 16 vCPUs (Intel Xeon).", "r²SCAN+rVV10 single point with independent-particle optics (8 atoms, 75 k-points, 118 bands, k·p interpolation between the k-points): 1.7 min on 4 vCPUs (Intel Xeon).", "r²SCAN+rVV10 single point with independent-particle optics (8 atoms, 75 k-points, 1 k-point for the optics, 34 empty bands): 42 s on 4 vCPUs (Intel Xeon).", "Together these used 16 vCPU-minutes."]}}